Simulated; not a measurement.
{"formula": "AgHgNiF6", "space_group": "C2/c", "property": "orbital make-up of the electronic states", "method": {"name": "r²SCAN+U (U = 2.4 eV on Ni), with Löwdin's projections of the states", "program": "our DFT code", "known_error": "In our tests on eleven compounds of Cr to Ni, VASP's U, which acts on other orbitals than our DFT code's, gave the d states 1 to 9 points more of the valence edge, in one made the lowest empty state another band's, and moved the d states' centre up by up to 0.4 eV and the anion's p down by up to 0.6 in the five where those were compared, while another choice of orbitals often changes a share by 10 to 60% of itself."}, "notes": ["Our DFT code projects the states on free atoms' orbitals, made orthogonal by Löwdin's method, and our own script averages over energy, so counts and shares are approximate.", "A shell's centre is the mean energy of the middle 80% of its filled states, over all its element's atoms, and its marks are the means around their 10% and 90% points. Its count includes its share of the bonds, so a formally empty shell has one too.", "What a shell has below the lowest energy that is counted, as in the 2s bands of N, O and F, is left out, so its count can be short.", "Energies are from the valence-band top, and states are counted down to −12 eV, or −17 for Hg 5d. A shell may have gaps between its marks, so its centre is a mean and needn't be a level. Weight in a distant band can pull a mark far out, and the centre too.", "The U lowers the filled states of the shell that it acts on and raises the empty ones, so these figures depend on its size.", "The shares of the highest filled and the lowest empty state are means over any states that are degenerate with them. Those within 0.3 eV can differ, since a flatter band nearby can outweigh that state.", "The rest of the states lies in shells that aren't named, such as most elements' outer s, or in no orbital, as between the atoms. Most metals' empty p shells aren't projected on, so their neighbours' counts and shares take in part of that weight.", "These states are calculated without spin–orbit coupling, which would split Hg 5d.", "The remaining notes are on the crystal's structure and ground state.", "r²SCAN+U can choose the wrong magnetic order, or give one to a crystal that really has none."], "caution": "The crystal's structure or ground state is in some doubt; see the notes after the results.", "values": {"filled_shells": {"Ag 4d": {"electrons_per_atom": 9.3, "centre_eV": -2.11, "lower_mark_eV": -4.7, "upper_mark_eV": -0.6}, "Hg 5d": {"electrons_per_atom": 9.9, "centre_eV": -4.31, "lower_mark_eV": -5.8, "upper_mark_eV": -1.7}, "Ni 3d": {"electrons_per_atom": 8.1, "centre_eV": -1.89, "lower_mark_eV": -5.0, "upper_mark_eV": -0.5}, "F 2p": {"electrons_per_atom": 5.7, "centre_eV": -3.13, "lower_mark_eV": -5.3, "upper_mark_eV": -1.0}}, "shares_within_0.3_eV_of_the_valence_band_top_percent": {"F 2p": 44, "Ag 4d": 31, "Ni 3d": 18, "Hg 5d": 5, "the rest": 2}, "shares_within_0.3_eV_of_the_conduction_band_bottom_percent": {"Ag 4d": 57, "F 2p": 36, "Ni 3d": 3, "Hg 5d": 1, "the rest": 3}, "shares_of_the_highest_filled_state_percent": {"F 2p": 45, "Ag 4d": 33, "Ni 3d": 19, "Hg 5d": 3, "the rest": 1}, "shares_of_the_lowest_empty_state_percent": {"Ag 4d": 59, "F 2p": 32, "Ni 3d": 2, "Hg 5d": 1, "the rest": 5}}, "structure": {"cell": {"a": 5.383, "b": 10.283, "c": 9.017, "beta": 90.42}, "sites": [["Ag", "4a", 0, 0, 0], ["Hg", "4e", 0, 0.3223, 0.25], ["Ni", "4e", 0, 0.6494, 0.25], ["F", "8f", 0.1559, 0.2057, 0.6369], ["F", "8f", 0.1768, 0.487, 0.6348], ["F", "8f", 0.2036, 0.1445, 0.1161]], "relaxed_in": "r²SCAN+U (U = 2.4 eV on Ni)", "starting_structure": "a calculated one from the Alexandria database"}, "ground_state": {"method": "r²SCAN+U", "program": "our DFT code", "energy_above_hull_meV_per_atom": 55, "magnetic_order": "antiferromagnetic", "kind_of_order_is_decided_in_this_method": false}, "notes_on_the_results": {"notes": ["The remaining notes are on the crystal's structure and ground state.", "The crystal's relaxation began in space group P-31c with 18 atoms in the primitive cell, and didn't keep that symmetry.", "The magnetic order is undecided, since the lowest states are too close to rank with confidence.", "The gap depends on the order: in r²SCAN+U and on the same k-points, another state, with a net moment of 1.0 μB per formula unit, has a gap that is 0.09 eV narrower.", "The crystal has moments on Ag, which has no U, and in our tests on such compounds the gap in r²SCAN+U was typically a third of HSE06's."]}, "run_times": {"this_property": ["Our DFT code, r²SCAN+U single point with density of states (36 atoms, 72 k-points, 396-point k-mesh for the density of states, spin-polarised): 7.1 min on 16 vCPUs (Intel Xeon)."]}}